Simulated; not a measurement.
{"formula": "Ni3InN", "space_group": "Pm-3m", "property": "phonon-limited electrical resistivity", "method": {"name": "Harmonic phonons and their coupling to the electrons by linear response in r²SCAN, without spin–orbit coupling, and then the Boltzmann equation, whose result our own script scales to the converged plasma energy", "program": "dft", "known_error": "In our tests it gave 0.35 to 1.6 times the measured resistivities of 37 compounds, and typically 0.85 times."}, "notes": ["The mesh of phonons stands for a supercell 12 Å wide. The electrons' smearing of 0.4 eV, with which the phonons were calculated, can hide a weak charge-density wave. For the sums over the Fermi surface, the phonons and their coupling were interpolated onto a much denser mesh.", "The wire is a square one along an edge of the cubic cell, whose walls scatter every electron diffusely. Wires in other directions may differ: in our two tests on cubic metals, they gave up to 7% more in NiAl, and about twice as much in ReO₃.", "In our tests on 20 superconductors, λ in r²SCAN was typically 1.5 times the value inferred from experiment."], "caution": "Some of these results are doubtful; see the notes after them.", "structure": {"cell": {"a": 3.837}, "sites": [["Ni", "3c", 0, 0.5, 0.5], ["In", "1a", 0, 0, 0], ["N", "1b", 0.5, 0.5, 0.5]], "relaxed_in": "r²SCAN", "starting_structure": "a calculated one from the Materials Project"}, "values": {"resistivity_300K_microohm_cm": 25, "resistivity_rise_300K_percent_per_K": 0.37, "resistivity_77K_microohm_cm": 3.9, "resistivity_of_8nm_wire_along_best_of_three_axes_300K_microohm_cm": 44, "current_weighted_mean_free_path_300K_nm": 11, "drude_lifetime_300K_fs": 21, "electronic_thermal_conductivity_by_wiedemann_franz_300K_W_per_m_K": 29, "plasma_energy_eV": 3.0, "root_mean_square_fermi_speed_1e6_m_per_s": 0.37, "states_of_both_spins_at_fermi_level_per_eV_per_atom": 0.29, "electron_phonon_coupling_lambda": 0.25, "transport_electron_phonon_coupling": 0.22, "phonon_energy_below_which_half_of_the_transport_coupling_lies_meV": 15, "phonon_energy_below_which_half_of_the_resistivity_at_77K_lies_meV": 15}, "ground_state": {"method": "r²SCAN", "program": "dft", "energy_above_hull_meV_per_atom": 0, "magnetic_order": "none"}, "notes_on_the_results": {"notes": ["In μΩ cm, the resistivity is 1207 times the transport coupling, λ_tr, over the square of the plasma energy in eV, times 0.94 for how fully 300 K excites the phonons, and times 0.94 for the rest: the current favours the states that scatter least, and the bands change within kT of the Fermi level. The rise with temperature and the value at 77 K are by Ziman's formula, which at 77 K lay 10 to 80% above the full Boltzmann equation in our tests.", "The mean free path isn't scaled to the converged plasma energy, and its convergence with the mesh for the Fermi surface wasn't checked. With an eighth of the points on the mesh for the Fermi surface, the resistivity comes out within 1%, and the wire's differs by 22%. The full mesh's density of states is within 3% of the converged one. The phonons' own mesh wasn't refined. The phonons were calculated directly at none of the wavevectors that would double the primitive cell, so an instability there could be missed."]}, "run_times": {"this_property": ["r²SCAN single point, 2 runs (5 atoms): 7 s (256 k-points) and 12 s (1,458 k-points) on 4 vCPUs (AMD EPYC).", "r²SCAN relaxation (5 atoms, 686 k-points, 4 steps): 14 s on 4 vCPUs (AMD EPYC).", "r²SCAN DFPT electron–phonon coupling with its ground state, Boltzmann resistivity and Eliashberg equations (5 atoms, 9×9×9 k-mesh, 3×3×3 q-mesh, 26×26×26 fine k- and q-mesh): 22 min on 16 vCPUs (AMD EPYC).", "Together these used 5.8 vCPU-hours."]}}